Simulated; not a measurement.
{"material": "GaN/Al₀.₅₆₂₅Ga₀.₄₃₇₅N on Al₀.₈₁₂₅Ga₀.₁₈₇₅N(0001)", "family": "junctions of wurtzite nitrides and oxides", "design": {"substrate": "Al0.8125Ga0.1875N", "face": "0001", "first": "GaN", "second": "Al0.5625Ga0.4375N"}, "junction": "GaN/Al₀.₅₆₂₅Ga₀.₄₃₇₅N on Al₀.₈₁₂₅Ga₀.₁₈₇₅N(0001)", "substrate": "Al0.8125Ga0.1875N", "face": "0001", "method": "VASP. Each layer is strained to the substrate's lattice and relaxed in r²SCAN+rVV10. Its band edges are HSE06's, plus the shift that spin–orbit coupling gives the valence edge in r²SCAN. A superlattice of the two, relaxed in r²SCAN, lines them up. An alloy's conduction edge is the centre of its lowest unfolded valley.", "check_against_measurements": {"summary": "Against ten measured wurtzite junctions, all with GaN or ZnO as one side, changes in the barrier for holes were worse than predicting none. That comes from ScAlN on GaN, which missed a second-hand value (Jin et al., 2020, as quoted by Lonergan et al., 2026) by 0.79 eV. Our DFT code gives the same barrier within 0.01, and the cause is unchecked. Scandium was left out of these rules after that was seen. The other nine missed by 0.07 on average, where their measured barriers average only 0.11 and none is over 0.25, so they miss the bar too. Of four barriers for electrons, two came out at about half the measured value, and one at over twice it. Larger barriers are unchecked, and the gaps weren't scored.", "properties": {"barrier for electrons": {"bar": "missed, with only four measured junctions against the six needed, which were 0.18 eV off on barriers that average 0.33", "least_change_taken_as_resolved": "0.35 eV"}, "barrier for holes": {"bar": "missed, with an error in a change of 0.25 eV, or 0.09 without one junction with scandium, where predicting no change has 0.17 and the bar is half of that", "least_change_taken_as_resolved": "0.35 eV"}}, "failed": {"barrier for holes, counting one junction with scandium, which was then left out of the family": "an error in a change of 0.25 eV, against a bar of 0.09 and 0.17 for predicting no change"}}, "limits": "The atoms are at rest and the interfaces abrupt. Each layer is taken as coherent and uniform, whether or not it could be grown so. This method's gaps are mostly too small, by up to about 0.3 eV in cubic III–V compounds, 0.5 in cubic II–VI ones and 0.9 in ZnO, so it can close a narrow gap that is really open. On this polar face the layers' polarisation gives them fields. The barriers are the steps at the interfaces, without those. An alloy's small cell can split its top valence bands without any strain, which lifts its valence edge. The small cell also mixes the valleys, so the conduction edge can lie 0.3 eV above the cell's lowest level, and is then uncertain by about 0.1. The line-up is the mean over two cuts of the alloy's cell, of which the first is shown.", "definition": "A barrier is the step in energy that a carrier meets in passing from the first layer into the second, as the mean of the superlattice's two interfaces. For electrons it is the second layer's conduction edge less the first's, and for holes the first layer's valence edge less the second's.", "barriers_eV": {"HSE06": {"electrons": 0.681, "holes": 0.517}, "HSE06 with spin–orbit coupling": {"electrons": 0.681, "holes": 0.519}}, "alignment_as_calculated": "of type I, with both carriers in the first layer", "fields_along_0001_in_the_superlattices_layers_MV_per_cm": [-2.7, 2.5], "first_layer": {"material": "GaN", "cell": "four atoms", "unstrained_a_by_Vegards_law_A": 3.182, "mean_strain_in_plane_percent": -2.04, "strain_along_growth_axis_percent": 1.01, "mean_tensile_stress_in_plane_GPa": -9.9, "mean_bond_lengths_A": {"Ga–N": 1.927}, "band_gap_eV": {"HSE06": 3.315, "HSE06 with spin–orbit coupling": 3.314}, "HSE06_valleys_above_conduction_edge_eV": {"Γ": [-0.0], "U": [2.01, 2.01, 2.01], "K": [2.7], "M": [3.32, 3.32, 3.32]}, "r2SCAN_splitting_of_top_two_valence_bands_eV": 0.005, "structure_before_relaxing": {"cell_A": [[3.117, 0.0, 0.0], [-1.558, 2.699, 0.0], [0.0, 0.0, 5.246]], "symbols": ["Ga", "N", "Ga", "N"], "positions_A": [[-0.0, 1.8, 1.311], [-0.0, 1.8, 3.278], [1.558, 0.9, 3.934], [1.558, 0.9, 0.656]]}, "structure_after_relaxing": {"cell_A": [[3.117, 0.0, 0.0], [-1.558, 2.699, 0.0], [0.0, 0.0, 5.233]], "symbols": ["Ga", "N", "Ga", "N"], "positions_A": [[0.0, 1.8, 1.318], [-0.0, 1.8, 3.261], [1.558, 0.9, 3.934], [1.558, 0.9, 0.644]]}}, "second_layer": {"material": "Al0.5625Ga0.4375N", "cell": "one special quasirandom structure of 32 atoms", "unstrained_a_by_Vegards_law_A": 3.137, "mean_strain_in_plane_percent": -0.64, "strain_along_growth_axis_percent": 0.5, "mean_tensile_stress_in_plane_GPa": -2.8, "mean_bond_lengths_A": {"Al–N": 1.887, "Ga–N": 1.937}, "band_gap_eV": {"HSE06": 4.514, "HSE06 with spin–orbit coupling": 4.514}, "HSE06_valleys_above_conduction_edge_eV": {"Γ": [0.0], "U": [1.33, 1.33, 1.33], "K": [1.71], "M": [2.22, 2.23, 2.22]}, "r2SCAN_splitting_of_top_two_valence_bands_by_strain_and_the_cells_low_symmetry_eV": 0.02, "structure_before_relaxing": {"cell_A": [[6.234, 0.0, 0.0], [-3.117, 5.399, 0.0], [0.0, 0.0, 10.163]], "symbols": ["Al", "N", "Al", "N", "Ga", "N", "Al", "N", "Ga", "N", "Al", "N", "Al", "N", "Ga", "N", "Al", "N", "Ga", "N", "Al", "N", "Ga", "N", "Ga", "N", "Al", "N", "Al", "N", "Ga", "N"], "positions_A": [[-0.0, 1.8, 1.27], [-0.0, 1.8, 3.176], [1.558, 0.9, 3.811], [1.558, 0.9, 0.635], [-0.0, 1.8, 6.352], [-0.0, 1.8, 8.257], [1.558, 0.9, 8.893], [1.558, 0.9, 5.717], [-1.558, 4.499, 1.27], [-1.558, 4.499, 3.176], [-0.0, 3.599, 3.811], [-0.0, 3.599, 0.635], [-1.558, 4.499, 6.352], [-1.558, 4.499, 8.257], [-0.0, 3.599, 8.893], [-0.0, 3.599, 5.717], [3.117, 1.8, 1.27], [3.117, 1.8, 3.176], [4.676, 0.9, 3.811], [4.676, 0.9, 0.635], [3.117, 1.8, 6.352], [3.117, 1.8, 8.257], [4.676, 0.9, 8.893], [4.676, 0.9, 5.717], [1.558, 4.499, 1.27], [1.558, 4.499, 3.176], [3.117, 3.599, 3.811], [3.117, 3.599, 0.635], [1.558, 4.499, 6.352], [1.558, 4.499, 8.257], [3.117, 3.599, 8.893], [3.117, 3.599, 5.717]]}, "structure_after_relaxing": {"cell_A": [[6.234, 0.0, 0.0], [-3.117, 5.399, 0.0], [0.0, 0.0, 10.174]], "symbols": ["Al", "N", "Al", "N", "Ga", "N", "Al", "N", "Ga", "N", "Al", "N", "Al", "N", "Ga", "N", "Al", "N", "Ga", "N", "Al", "N", "Ga", "N", "Ga", "N", "Al", "N", "Al", "N", "Ga", "N"], "positions_A": [[0.009, 1.796, 1.272], [0.038, 1.819, 3.173], [1.561, 0.904, 3.808], [1.561, 0.935, 0.625], [0.01, 1.798, 6.349], [0.034, 1.779, 8.29], [1.564, 0.898, 8.896], [1.595, 0.883, 5.695], [-1.56, 4.505, 1.293], [-1.561, 4.499, 3.251], [-0.002, 3.594, 3.819], [-0.003, 3.564, 0.661], [-1.558, 4.503, 6.324], [-1.559, 4.544, 8.224], [-0.004, 3.607, 8.891], [-0.002, 3.633, 5.71], [3.109, 1.797, 1.275], [3.079, 1.822, 3.168], [4.673, 0.909, 3.812], [4.674, 0.936, 0.689], [3.109, 1.8, 6.341], [3.079, 1.778, 8.231], [4.667, 0.9, 8.901], [4.642, 0.886, 5.759], [1.561, 4.495, 1.294], [1.561, 4.458, 3.239], [3.119, 3.591, 3.829], [3.12, 3.561, 0.651], [1.559, 4.493, 6.325], [1.557, 4.5, 8.212], [3.119, 3.599, 8.879], [3.12, 3.594, 5.73]]}}, "superlattice_before_relaxing": {"cell_A": [[6.234, 0.0, 0.0], [-3.117, 5.399, 0.0], [0.0, 0.0, 30.961]], "symbols": ["Ga", "N", "Ga", "N", "Ga", "N", "Ga", "N", "Ga", "N", "Ga", "N", "Ga", "N", "Ga", "N", "Ga", "N", "Ga", "N", "Ga", "N", "Ga", "N", "Ga", "N", "Ga", "N", "Ga", "N", "Ga", "N", "Ga", "N", "Ga", "N", "Ga", "N", "Ga", "N", "Ga", "N", "Ga", "N", "Ga", "N", "Ga", "N", "Al", "N", "Al", "N", "Ga", "N", "Al", "N", "Ga", "N", "Al", "N", "Al", "N", "Ga", "N", "Al", "N", "Ga", "N", "Al", "N", "Ga", "N", "Ga", "N", "Al", "N", "Al", "N", "Ga", "N", "Al", "N", "Al", "N", "Ga", "N", "Al", "N", "Al", "N", "Ga", "N", "Ga", "N", "Al", "N"], "positions_A": [[0.0, 1.8, 1.318], [0.0, 1.8, 3.261], [1.558, 0.9, 3.934], [1.558, 0.9, 0.644], [0.0, 1.8, 6.551], [0.0, 1.8, 8.494], [1.558, 0.9, 9.168], [1.558, 0.9, 5.878], [0.0, 1.8, 11.784], [0.0, 1.8, 13.727], [1.558, 0.9, 14.401], [1.558, 0.9, 11.111], [-1.558, 4.499, 1.318], [-1.558, 4.499, 3.261], [-0.0, 3.599, 3.934], [-0.0, 3.599, 0.644], [-1.558, 4.499, 6.551], [-1.558, 4.499, 8.494], [-0.0, 3.599, 9.168], [-0.0, 3.599, 5.878], [-1.558, 4.499, 11.784], [-1.558, 4.499, 13.727], [-0.0, 3.599, 14.401], [-0.0, 3.599, 11.111], [3.117, 1.8, 1.318], [3.117, 1.8, 3.261], [4.675, 0.9, 3.934], [4.676, 0.9, 0.644], [3.117, 1.8, 6.551], [3.117, 1.8, 8.494], [4.675, 0.9, 9.168], [4.676, 0.9, 5.878], [3.117, 1.8, 11.784], [3.117, 1.8, 13.727], [4.675, 0.9, 14.401], [4.676, 0.9, 11.111], [1.559, 4.499, 1.318], [1.558, 4.499, 3.261], [3.117, 3.599, 3.934], [3.117, 3.599, 0.644], [1.559, 4.499, 6.551], [1.558, 4.499, 8.494], [3.117, 3.599, 9.168], [3.117, 3.599, 5.878], [1.559, 4.499, 11.784], [1.558, 4.499, 13.727], [3.117, 3.599, 14.401], [3.117, 3.599, 11.111], [0.009, 1.796, 16.972], [0.038, 1.819, 18.873], [1.561, 0.904, 19.508], [1.561, 0.935, 16.324], [0.01, 1.798, 22.048], [0.034, 1.779, 23.99], [1.564, 0.898, 24.596], [1.595, 0.883, 21.395], [-1.56, 4.505, 16.993], [-1.561, 4.499, 18.95], [-0.002, 3.594, 19.518], [-0.003, 3.564, 16.36], [-1.558, 4.503, 22.023], [-1.559, 4.544, 23.923], [-0.004, 3.607, 24.59], [-0.002, 3.633, 21.409], [3.109, 1.797, 16.974], [3.079, 1.822, 18.868], [4.673, 0.909, 19.512], [4.674, 0.936, 16.389], [3.109, 1.8, 22.04], [3.079, 1.778, 23.93], [4.667, 0.9, 24.6], [4.642, 0.886, 21.458], [1.561, 4.495, 16.993], [1.561, 4.458, 18.939], [3.119, 3.591, 19.528], [3.12, 3.561, 16.35], [1.559, 4.493, 22.024], [1.557, 4.5, 23.912], [3.119, 3.599, 24.578], [3.12, 3.594, 21.43], [0.009, 1.796, 27.146], [0.038, 1.819, 29.047], [1.561, 0.904, 29.682], [1.561, 0.935, 26.499], [-1.56, 4.505, 27.167], [-1.561, 4.499, 29.125], [-0.002, 3.594, 29.693], [-0.003, 3.564, 26.535], [3.109, 1.797, 27.148], [3.079, 1.822, 29.042], [4.673, 0.909, 29.686], [4.674, 0.936, 26.563], [1.561, 4.495, 27.168], [1.561, 4.458, 29.113], [3.119, 3.591, 29.703], [3.12, 3.561, 26.525]]}, "superlattice_after_relaxing": {"cell_A": [[6.234, 0.0, 0.0], [-3.117, 5.399, 0.0], [0.0, 0.0, 30.961]], "symbols": ["Ga", "N", "Ga", "N", "Ga", "N", "Ga", "N", "Ga", "N", "Ga", "N", "Ga", "N", "Ga", "N", "Ga", "N", "Ga", "N", "Ga", "N", "Ga", "N", "Ga", "N", "Ga", "N", "Ga", "N", "Ga", "N", "Ga", "N", "Ga", "N", "Ga", "N", "Ga", "N", "Ga", "N", "Ga", "N", "Ga", "N", "Ga", "N", "Al", "N", "Al", "N", "Ga", "N", "Al", "N", "Ga", "N", "Al", "N", "Al", "N", "Ga", "N", "Al", "N", "Ga", "N", "Al", "N", "Ga", "N", "Ga", "N", "Al", "N", "Al", "N", "Ga", "N", "Al", "N", "Al", "N", "Ga", "N", "Al", "N", "Al", "N", "Ga", "N", "Ga", "N", "Al", "N"], "positions_A": [[0.008, 1.801, 1.317], [0.003, 1.798, 3.263], [1.559, 0.895, 3.929], [1.558, 0.902, 0.615], [0.0, 1.798, 6.545], [0.001, 1.798, 8.495], [1.56, 0.898, 9.162], [1.559, 0.897, 5.879], [0.001, 1.797, 11.781], [0.0, 1.797, 13.729], [1.559, 0.902, 14.408], [1.559, 0.899, 11.111], [-1.558, 4.498, 1.296], [-1.558, 4.498, 3.249], [-0.001, 3.599, 3.926], [-0.001, 3.593, 0.619], [-1.558, 4.496, 6.549], [-1.557, 4.496, 8.497], [0.001, 3.597, 9.165], [0.0, 3.598, 5.877], [-1.557, 4.5, 11.783], [-1.557, 4.502, 13.734], [-0.0, 3.596, 14.399], [0.001, 3.598, 11.116], [3.109, 1.801, 1.317], [3.115, 1.798, 3.263], [4.676, 0.896, 3.923], [4.676, 0.902, 0.674], [3.118, 1.798, 6.545], [3.118, 1.798, 8.495], [4.677, 0.898, 9.162], [4.676, 0.897, 5.875], [3.118, 1.797, 11.781], [3.118, 1.796, 13.729], [4.676, 0.903, 14.412], [4.676, 0.898, 11.111], [1.558, 4.489, 1.306], [1.559, 4.494, 3.256], [3.118, 3.599, 3.926], [3.118, 3.593, 0.621], [1.559, 4.497, 6.546], [1.56, 4.497, 8.495], [3.118, 3.597, 9.166], [3.118, 3.598, 5.876], [1.559, 4.5, 11.784], [1.559, 4.503, 13.738], [3.119, 3.597, 14.396], [3.118, 3.598, 11.116], [0.003, 1.799, 16.984], [0.034, 1.822, 18.877], [1.561, 0.906, 19.508], [1.558, 0.937, 16.367], [0.01, 1.801, 22.053], [0.033, 1.781, 23.99], [1.564, 0.901, 24.599], [1.594, 0.885, 21.392], [-1.56, 4.497, 16.994], [-1.561, 4.498, 18.949], [-0.002, 3.597, 19.525], [-0.002, 3.559, 16.345], [-1.559, 4.507, 22.028], [-1.561, 4.547, 23.923], [-0.006, 3.61, 24.595], [-0.002, 3.636, 21.411], [3.114, 1.8, 16.98], [3.082, 1.825, 18.868], [4.672, 0.909, 19.52], [4.676, 0.939, 16.376], [3.108, 1.803, 22.044], [3.078, 1.781, 23.93], [4.666, 0.903, 24.607], [4.641, 0.887, 21.46], [1.56, 4.494, 16.988], [1.56, 4.459, 18.933], [3.119, 3.593, 19.532], [3.119, 3.559, 16.341], [1.559, 4.495, 22.032], [1.556, 4.503, 23.914], [3.118, 3.601, 24.583], [3.118, 3.597, 21.43], [0.009, 1.797, 27.15], [0.038, 1.819, 29.043], [1.558, 0.907, 29.69], [1.561, 0.938, 26.498], [-1.56, 4.509, 27.173], [-1.559, 4.501, 29.127], [-0.001, 3.591, 29.695], [-0.004, 3.566, 26.535], [3.107, 1.798, 27.156], [3.079, 1.82, 29.047], [4.676, 0.909, 29.695], [4.672, 0.94, 26.564], [1.559, 4.498, 27.172], [1.559, 4.46, 29.113], [3.118, 3.592, 29.698], [3.12, 3.563, 26.527]]}, "run_times": ["r²SCAN+rVV10 relaxation of a strained layer in VASP, 2 runs (4 to 32 atoms): 129 to 879 s each on 16 vCPUs (AMD EPYC).", "r²SCAN and HSE06 levels of a strained layer in VASP, 2 runs (4 to 32 atoms): 409 to 1,444 s each on 16 vCPUs (AMD EPYC).", "r²SCAN levels of a strained layer, without and with spin–orbit coupling, in VASP, 2 runs (4 to 32 atoms): 66 to 599 s each on 16 vCPUs (AMD EPYC).", "r²SCAN relaxation of the superlattice in VASP, 2 runs (96 atoms): 846 to 1,214 s each on 60 vCPUs (AMD EPYC)."]}